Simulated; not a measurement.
{"formula": "Ag2HgSiTe2Se2", "space_group": "Fmm2", "property": "refractive index and optical absorption", "method": {"name": "r²SCAN+rVV10 by independent particles, moved to HSE06's gap, without excitons, local fields, phonons or spin–orbit coupling", "program": "dft", "known_error": "In our tests on 54 crystals with direct gaps over 1.2 eV, it missed the refractive index measured below the gap by 3% on average, while Abbe numbers were about a quarter too high, and absorption near the edge was often only half the measured."}, "notes": ["The onsets share the error of HSE06's gap. In our tests on 80 compounds of Cu or Ag, HSE06 missed the measured gap by 0.35 eV on average, and was usually too narrow.", "Coordinates of k are in the reciprocal axes of the conventional cell.", "The remaining notes are on the crystal's structure and ground state.", "r²SCAN+rVV10 puts Cu's and Ag's filled d levels too high, so such a compound's gap is typically 0.6 to 1.1 eV too narrow, and can close."], "caution": "Some of these results are doubtful; see the notes after them.", "structure": {"cell": {"a": 8.542, "b": 8.739, "c": 12.099}, "sites": [["Ag", "8b", 0.25, 0.25, 0], ["Hg", "4a", 0, 0, 0.2464], ["Si", "4a", 0, 0, 0.7229], ["Te", "8c", 0, 0.2215, 0.8571], ["Se", "8d", 0.2218, 0, 0.617]], "relaxed_in": "r²SCAN+rVV10", "starting_structure": "a calculated one from the Open Quantum Materials Database"}, "values": {"refractive_index_at_long_wavelengths": 3.06, "electronic_permittivity": 9.34, "refractive_index_at_589_nm": 3.35, "refractive_index_at_589_nm_by_polarisation": {"along a": 3.03, "along b": 3.68, "along c": 3.32}, "birefringence_at_long_wavelengths": 0.344, "birefringence_at_589_nm": 0.653, "abbe_number": null, "onset_of_direct_absorption_at_1_per_μm_eV": 0.96, "onset_above_band_gap_eV": 0.32, "onset_of_direct_absorption_at_10_per_μm_eV": 1.88, "direct_absorption_at_589_nm_per_μm": 14, "efficiency_of_an_ideal_solar_cell_0.5_μm_thick_by_direct_absorption_percent": 16.7}, "ground_state": {"method": "r²SCAN+rVV10", "program": "dft", "energy_above_hull_meV_per_atom": 77, "magnetic_order": "none"}, "notes_on_the_results": {"notes": ["Every transition is moved up by 0.54 eV, which makes the least direct gap 0.78 eV, as in HSE06. The band gap in HSE06 is 0.64 eV, and without phonons nothing is absorbed between the two.", "The transition across r²SCAN+rVV10's least direct gap, at the zone-boundary point k = (1, 0, 0), is forbidden or nearly so: its Kane energy 2|p|²/m is under 0.01 eV. The first transition at that point whose mean Kane energy is 1 eV or more lies 0.65 eV higher.", "Some polarisation reaches 1 per μm at 0.86 eV, and at 1.18 eV all of them do, a spread of 0.32 eV. By axis, it is first reached at 0.86 eV along a, 0.97 eV along b and 1.18 eV along c.", "Up to 8 eV, the mean ε₂, smoothed, has peaks of 6.7 at 2.6 eV, 6.8 at 3.3 eV, 10 at 4.4 eV and 8.2 at 6.1 eV.", "Light of 589 nm lies above the direct gap, so the index there is the real part of a complex one, which we haven't tested and which can change fast with the wavelength. The mean index doesn't rise from 656 nm to 486, where it is 3.35 and 3.26, so it has no Abbe number.", "Sunlight (AM1.5G) offers 61.1 mA/cm² above the band gap of 0.64 eV, of which a film 500 nm thick on a mirror, with no reflection at its front, absorbs 49.8 by direct transitions. With only the radiative loss of a perfect absorber with that gap, a film's efficiency would be 16.7%. That is as uncertain as the absorption near the edge.", "The shift exceeds the gap that it corrects, so the strength of the absorption near the edge is uncertain. If p, d or f levels of Hg and Te form a band edge, spin–orbit coupling mixes them, which can brighten a weak or forbidden transition, though not one that parity forbids, and can shrink the spread between polarisations.", "Spin–orbit coupling, which is left out, narrows the least direct gap by 0.11 eV, and may move the onsets by as much."]}, "run_times": {"this_property": ["HSE06 single point with band energies, 2 runs (8 atoms, 75 k-points): 40 s (bands at 4 k-points) and 41 s (bands at 3 k-points) on 16 vCPUs (AMD EPYC).", "HSE06 single point (8 atoms, 75 k-points): 89 s on 16 vCPUs (AMD EPYC).", "r²SCAN+rVV10 single point with independent-particle optics, 2 runs (8 atoms, 128 k-points): 53 s (1 k-point for the optics, 11 empty bands) and 8.4 min (41 empty bands) on 4 vCPUs (AMD EPYC).", "Together these used 82 vCPU-minutes."]}}